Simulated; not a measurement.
{"formula": "Li2B6O9F2", "space_group": "Cc", "property": "point defect", "of": {"defect": "interstitial F"}, "method": {"name": "r²SCAN supercell at one k-point, searched from several starting structures in PBEsol, corrected for its size, and set against HSE06's band edges", "program": "VASP 6.6.1, with our DFT code for the band edges and the permittivity, and pydefect 0.10.1 for the correction"}, "notes": ["Charges from +1 to −1 were calculated, in a supercell of 114 atoms whose images lie 10.9 Å apart. There, at one mean-value k-point, away from Γ, VASP relaxed nine defect structures with PBEsol, and then, with r²SCAN, the best at each charge that the defect held. A relaxation stops, often at its first step in the second functional, once it is predicted to gain under 4 meV more in the first or 8 meV in the second, and that gain is counted. One that runs out of steps may have up to 50 meV left. The size correction (after Kumagai and Oba) uses a static permittivity of 4.5 to 4.9 by axis.", "The remaining notes are on the crystal's structure and ground state.", "The gap in r²SCAN is typically 20 to 30% too narrow, by our tests."], "caution": "Some of these results are doubtful; see the notes after them.", "structure": {"cell": {"a": 4.817, "b": 16.19, "c": 10.027, "beta": 91.91}, "sites": [["Li", "4a", 0, 0.036, 0], ["Li", "4a", 0.0807, 0.2545, 0.17], ["B", "4a", -0.007, 0.0951, 0.707], ["B", "4a", 0.039, 0.3683, 0.6027], ["B", "4a", 0.2295, 0.2573, 0.4608], ["B", "4a", 0.245, 0.4663, 0.765], ["B", "4a", 0.3429, 0.1634, 0.8754], ["B", "4a", 0.4835, 0.148, 0.3419], ["O", "4a", 0.0235, 0.269, 0.3651], ["O", "4a", 0.1549, 0.4178, 0.868], ["O", "4a", 0.1813, 0.153, 0.7664], ["O", "4a", 0.192, 0.4442, 0.6355], ["O", "4a", 0.2514, 0.3057, 0.5701], ["O", "4a", 0.342, 0.1174, 0.9892], ["O", "4a", 0.3822, 0.1636, 0.2157], ["O", "4a", 0.3951, 0.4656, 0.3027], ["O", "4a", 0.4248, 0.1974, 0.4483], ["F", "4a", 0.1241, 0.054, 0.6004], ["F", "4a", 0.2654, 0.3597, 0.1516]], "relaxed_in": "r²SCAN", "starting_structure": "a calculated one from the Materials Project"}, "values": {"host_band_gap_eV": 8.12, "stable_charges": [1, 0, -1], "transition_levels": [{"charges": "+1/0", "above_valence_band_eV": 0.49, "below_conduction_band_eV": 7.62}, {"charges": "0/-1", "above_valence_band_eV": 2.08, "below_conduction_band_eV": 6.04}], "formation_energy_with_fermi_level_at_valence_band_top_eV": {"+1": 1.82, "0": 2.31, "-1": 4.39}, "formation_energy_with_fermi_level_in_mid_gap_eV": 0.33, "growth_for_these_energies": {"favours_the_defect": "most", "chemical_potentials_from_elements_at_0_K_eV": {"F": -2.69}, "in_equilibrium_with": ["O₂ gas at 1000 K and 1 bar", "solid LiB₆O₉F from the Materials Project", "solid Li₂B₃O₄F₃ from the Materials Project"]}, "opposite_growth": {"chemical_potentials_from_elements_at_0_K_eV": {"F": -4.27}, "in_equilibrium_with": ["solid LiF from the Materials Project", "solid B₆O from the Materials Project", "solid LiB₃O₅ from the Materials Project"], "adds_to_formation_energy_eV": 1.58}, "unpaired_electrons": {"+1": 0, "0": 1, "-1": 0}, "capture_of_a_carrier": {"charge_before": 0, "captures": "electron", "zero_phonon_line_eV": 6.04, "relaxation_energy_eV": 1.9, "mean_phonon_energy_meV": 110, "huang_rhys_factor": 17.3, "classical_barrier_to_nonradiative_capture_eV": 2.26, "emission_peak_if_radiative_eV": 4.14, "emission_width_at_300_K_eV": 1.09}}, "ground_state": {"method": "r²SCAN", "program": "our DFT code", "energy_above_hull_meV_per_atom": 0, "magnetic_order": "none"}, "notes_on_the_results": {"notes": ["Aligned by the mean electrostatic potential, HSE06's valence-band top lies 0.85 eV below r²SCAN's, and its conduction-band bottom 0.34 eV above r²SCAN's, whose gap is 6.93 eV with the supercell's settings. Unless it is said below, a deep level stays put while those edges move, so its depth changes by that edge's shift.", "At a charge of −1, it has 1 B at 1.48 Å and 1 Li at 1.92 Å, and one Li atom has moved 0.9 Å towards it. At a charge of 0, with one unpaired electron and 90% of the atoms' spin on two O, it has 1 B at 1.41 Å. At a charge of +1, it has 1 O at 1.45 Å, and one Li atom has moved 1.3 Å away from it.", "From its element at 0 K, whatever else that would form, it costs 2.69 eV less.", "At a charge of 0 the defect can capture an electron from the conduction-band bottom, which frees 6.04 eV. The atoms then move, by 2.9 amu^½ Å in mass-weighted distance, and give 1.90 eV to phonons, so the emission peaks at 4.14 eV. Of that relaxation, 0.42 eV is the correction for the cell's size, mostly for the ions' polarisation beyond it. The motion and its forces are only those within the cell. By the forces that set off that motion, the phonons' mean energy is 110 meV, and so the Huang–Rhys factor is 17. That makes the band 1.07 eV wide at half its height in the cold, and 1.09 eV at 300 K. The two states' parabolas cross 2.3 eV up, which is the classical barrier to capture without light. Any error in HSE06's gap passes into these energies. Stiff modes rule the phonons' mean energy, so the Huang–Rhys factor is a lower bound. The electron is taken from its band's edge, though by this method it first traps itself in this crystal, by perhaps 1.62 eV, which would lower the zero-phonon line by as much. In our tests in GaN, this method's emission peaks were 0.15 to 0.9 eV too low.", "F₂ and O₂ are taken as no richer than at 1000 K and 1 bar, and all else is at 0 K. With the Fermi level less than 3.73 eV below the conduction-band bottom its energy is below zero, so it would form until it had pushed the Fermi level back.", "The level (+1/0) lies inside r²SCAN's own valence band, and would leave the gap if it moved with that edge to HSE06's. By this method, the last hole at a charge of +1 is bound hardly more deeply, if at all, than one that traps itself in the perfect crystal, which gains 1.26 eV with its self-interaction avoided. So it may belong or pass to the host, and that charge may not be stable. Each charge's spin was chosen at a k-point that splits degenerate levels, and in PBEsol unless another came close there, so a higher one may be the true one. Only its likeliest places were calculated, so a lower one may have been missed. Only the nearest neighbours are listed, so longer bonds may be left out. HSE06 often makes so wide a gap too narrow, by a few tenths of an eV or, in the widest, by over 2 eV, so levels may lie further from one edge or both than is given, and one just inside the true gap may be missed. The edges' error also passes into the formation energies of charged states, and of those with a shallow or localised carrier."], "on_the_method": {"known_error": "This sort of defect wasn't checked systematically, but donors' levels deeper than 0.1 eV were 0.4 eV from measured ones on average, and anion vacancies' 0.6 eV; formation energies were 0.5 eV off for Schottky and Frenkel pairs, nearly all in halides, and a like calculation of neutral oxygen vacancies was 0.8 eV off."}}, "run_times": {"this_property": ["Our DFT code, r²SCAN single point (38 atoms, 30 k-points): 26 s on 4 vCPUs (Intel Xeon).", "Our DFT code, HSE06 single point with band energies (38 atoms, 20 k-points, bands at 1 k-point): 94 s on 16 vCPUs (AMD EPYC).", "Our DFT code, r²SCAN single point with band energies (38 atoms, 48 k-points, bands at 4 k-points): 9 s on 16 vCPUs (AMD EPYC).", "Our DFT code, r²SCAN DFPT Γ-point phonons, permittivity and Born charges with their ground state (38 atoms, 30 k-points, further k-points of its own for the field's response): 99 s on 16 vCPUs (AMD EPYC).", "pydefect, finite-size charge corrections, 12 runs: 2 to 3 s each on 4 vCPUs, summing to 29 s.", "Its runs, timed or not, include those on the perfect crystal, and any on an element, but not those behind its hull of competing phases."]}}